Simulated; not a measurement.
{"formula": "YbMg2RuH8", "space_group": "P-3m1", "property": "a calculation that gave no result", "of": {"calculation": "an absorption spectrum with spin–orbit coupling", "settings": {"gap": "HSE06", "wavelength": 589, "thickness": 500}}, "method": {"name": "an absorption spectrum with spin–orbit coupling, for the crystal as relaxed in r²SCAN", "program": "dft"}, "notes": ["The remaining notes are on the crystal's structure and ground state.", "r²SCAN binds trivalent Yb too weakly, by about 0.6 eV for each Yb atom beyond its usual error, and divalent YbCl₂ by 0.4, in our tests against measurement. It also puts Yb's filled 4f levels too high, which narrows the gap of a compound of divalent Yb or closes it.", "The ground state's two gaps alone don't show whether spin–orbit coupling has inverted the bands."], "caution": "The crystal's structure or ground state is in some doubt; see the notes after the results.", "structure": {"cell": {"a": 4.554, "c": 6.235}, "sites": [["Yb", "1a", 0, 0, 0], ["Mg", "2d", "1/3", "2/3", 0.3617], ["Ru", "1b", 0, 0, 0.5], ["H", "2d", "1/3", "2/3", 0.0576], ["H", "6i", 0.168, 0.832, 0.6655]], "relaxed_in": "r²SCAN", "starting_structure": "a calculated one from the Alexandria database"}, "ground_state": {"method": "r²SCAN", "program": "dft", "energy_above_hull_meV_per_atom": 25, "magnetic_order": "none"}, "notes_on_the_results": {"notes": ["With spin–orbit coupling r²SCAN's bands have no gap, against 0.08 eV without it, and a metal's spectrum with the coupling hasn't been set up here.", "The remaining notes are on the crystal's structure and ground state.", "In r²SCAN, a gap as narrow as this crystal's is often half the real one, or less."]}, "run_times": {"this_calculation": ["r²SCAN single point, 2 runs (12 atoms): 3 s (100 k-points) and 6 s (384 k-points) on 4 vCPUs (AMD EPYC).", "r²SCAN+SOC single point with band energies (12 atoms, 288 k-points, with a search for the band edges over many further k-points): 11 s on 16 vCPUs (Intel Xeon).", "Together these used 3.5 vCPU-minutes."]}}